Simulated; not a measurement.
{"formula": "Ag2NiGaF7", "space_group": "Imma", "property": "surface energy and band edges", "of": {"face": "(1 1 0)", "terminations": ["F, with F at 0.31 Å and F at 0.94 Å beneath it as cut", "F, with F at 0.63 Å and F at 0.72 Å beneath it as cut"]}, "method": {"name": "r²SCAN+U (U = 2.4 eV on Ni) on a slab", "program": "dft"}, "notes": ["The cut breaks 8.3 Ag–F (2.45 to 2.60 Å), 4.1 Ga–F (1.88 Å) and 2.1 Ni–F (1.98 Å) bonds per nm², besides 2.1 Ag–F (2.79 Å) contacts, for the two new faces together.", "The slab's two sides differ, so its energy and stress are their means, and any pair of numbers is in the order of the terminations.", "With a U, the d or f electrons at a face may have several states, and no other was sought.", "The slab is bare and stoichiometric. A learned potential (PET-OMat) chose its cut.", "The remaining notes are on the crystal's structure and ground state.", "In our tests on five chlorides and bromides, the gap in r²SCAN with a U was up to 1.5 eV too narrow. We have tested no fluoride, whose gap may be several eV too narrow.", "r²SCAN+U can choose the wrong magnetic order, or give one to a crystal that really has none."], "caution": "Some of these results are doubtful; see the notes after them.", "structure": {"cell": {"a": 7.264, "b": 10.22, "c": 7.688}, "sites": [["Ag", "4a", 0, 0, 0], ["Ag", "4c", 0.25, 0.25, 0.25], ["Ni", "4d", 0.25, 0.25, 0.75], ["Ga", "4b", 0, 0, 0.5], ["F", "4e", 0, 0.25, 0.8532], ["F", "8h", 0, 0.0906, 0.2832], ["F", "16j", 0.1892, 0.114, 0.5715]], "relaxed_in": "r²SCAN+U (U = 2.4 eV on Ni)", "starting_structure": "a calculated one from the Materials Cloud three-dimensional crystals database, as copied in the data set Massive Atomic Diversity", "slab": {"atoms": 66, "thickness_A": 17.8, "surface_cell": {"a": 7.35, "b": 7.35, "gamma": 117.0}}}, "values": {"mean_surface_energy_J_per_m2": null, "ionisation_energy_eV": null, "electron_affinity_eV": null}, "ground_state": {"method": "r²SCAN+U", "program": "dft", "energy_above_hull_meV_per_atom": 2, "magnetic_order": "antiferromagnetic"}, "notes_on_the_results": {"notes": ["As cut, the slab has an electric field inside, from a polar cut or from charge that passes between its sides, and it wasn't relaxed. Another termination of this face needn't have one. Such a field tilts a slab's levels, and makes its energy depend on its thickness. So its figures are unreliable, and none is given as a value."], "on_the_method": {"known_error": "None applies, since it gives no value."}}, "run_times": {"this_property": ["The learned potential PET-OMat, first guess at the structure, which DFT may not use (22 atoms): 10 s on 4 vCPUs (Intel Xeon).", "The learned potential PET-OMat, screening and relaxations of candidate slabs, 5 runs: from 2.3 min (at most 96 atoms, 1 face) to 6.9 min (at most 96 atoms, 11 faces) on 16 vCPUs, summing to 20 min.", "r²SCAN+U single point, 31 runs (spin-polarised): from 13 s (22 atoms, 45 k-points) to 10 min (66 atoms, 64 k-points, cell with vacuum) on 16 vCPUs, summing to 75 min.", "r²SCAN+U single point (22 atoms, 36 k-points, spin-polarised): 28 s on 4 vCPUs (AMD EPYC).", "r²SCAN+U relaxation in a fixed cell, 8 runs (spin-polarised, cell with vacuum): from 69 s (44 atoms, 9 k-points, 6 steps) to 7.8 min (132 atoms, 6 k-points, 6 steps) on 16 vCPUs (AMD EPYC), summing to 26 min.", "r²SCAN+U single point with band energies, 4 runs (spin-polarised, cell with vacuum): from 2.6 min (66 atoms, 9 k-points, bands at 20 k-points) to 9.4 min (132 atoms, 6 k-points, bands at 17 k-points) on 16 vCPUs, summing to 21 min.", "r²SCAN+U single point with band energies (22 atoms, 3×3×3 k-mesh, bands at 1 k-point, spin-polarised): 19 s on 4 vCPUs (AMD EPYC).", "HSE06 single point with band energies (22 atoms, 3×3×3 k-mesh, bands at 2 k-points, spin-polarised): 59 s on 16 vCPUs (AMD EPYC).", "HSE06 single point, 4 runs (spin-polarised, cell with vacuum): from 1.9 min (44 atoms, 4 k-points) to 12 min (66 atoms, 6 k-points) on 16 vCPUs (AMD EPYC), summing to 20 min.", "Together these used 43 vCPU-hours.", "These runs were for 7 cuts of its faces together."]}}